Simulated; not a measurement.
{"material": "amorphous SiO₂/largely crystalline HfO₂ with an oxide layer of 75% Rb and 25% Ti", "family": "dipole layers between amorphous silica and largely crystalline hafnia", "design": {"dopant": "Ti", "codopant": "Rb", "share": 75}, "added_cations_1e14_per_cm2": {"Rb": 5.44, "Ti": 1.81}, "method": "Learned potentials made this structure. NEP89 quenched the two films, and PET-MAD relaxed them, and then, with every mass set to 25 u, melted the middle of the stack at 5000 K, held it at 3200 K for 4.5 ps, cooled it to 1400 K in 9 ps and then to 100 K, and relaxed it. r²SCAN at 500 eV (PAW, Γ point, dipole correction) then relaxed it for up to 12 steps, towards 0.12 eV/Å. Atoms tagged 0 stayed where the potentials put them, and those tagged 2 moved as one body. The undoped stacks' and crystalline oxides' values were calculated beforehand in the DFT code, with the same PAW files. A threshold shift is the vacuum step of a blank, which is the same stack with a layer of HfO₂, less this stack's.", "check_against_measurements": "This method missed its check: for six elements, differences between mean shifts were 0.32 V off, where 0.25 was allowed and predicting no change gives 0.44. That supports a large change's direction, and not its size. The other quantities are unchecked. No measured shift was compared for Rb. Measured with Ti alone, in other stacks: about +0.25 V for 1 nm of its oxide (Maeng et al., Applied Physics Letters 96, 082905, 2010).", "limits": "There is no silicon channel, gate metal or fixed charge, and the layer was put at the interface by hand. The potentials have no explicit long-range electrostatics. PET-MAD's energies favour large dipoles more than r²SCAN's do, so it probably exaggerates differences between layers. The slab's free faces can set its gap. The melt's height is fixed by an assumed volume for each oxide, which the added thickness mostly repeats.", "note": "This is one small glass. Its step scatters from glass to glass by 0.6 to 1.2 V, depending on the layer, so only the mean of many is a prediction. A state's shares are as the DFT code divides it among the atoms, and another division would give other shares.", "zero_of_the_shifts": "The blank only adds HfO₂ to HfO₂, which should shift nothing, yet its vacuum step lies 0.26 ± 0.05 V from that of the stack with no layer, for an unknown cause. So the zero of these shifts is unsure by about that much, and those from the blank were mostly more negative than the measured ones.", "threshold_shift_of_all_cells_V": {"mean": -1.564, "standard_error": 0.106, "cells": 126, "mean_from_the_stack_with_no_layer": -1.302}, "r2SCAN": {"vacuum_step_hafnia_less_silica_eV": 0.063, "slab_gap_eV": 3.799, "highest_filled_state_shares": {"O": 0.95, "Si": 0.0, "Hf": 0.03, "Rb": 0.01, "Ti": 0.01}, "lowest_empty_state_shares": {"O": 0.25, "Si": 0.01, "Hf": 0.04, "Rb": 0.01, "Ti": 0.69}, "threshold_shift_V": -1.165, "largest_force_left_eV_per_angstrom": 0.099, "dopants": {"Rb": {"effective_coordination_number": 5.8, "oxygen_bond_angstrom": 2.915, "share_of_its_oxygens_on_Si": 0.54, "share_of_its_oxygens_on_Hf": 0.43}, "Ti": {"effective_coordination_number": 3.96, "oxygen_bond_angstrom": 1.846, "share_of_its_oxygens_on_Si": 0.11, "share_of_its_oxygens_on_Hf": 0.78}}, "Si_O_Si_bridges": 47, "oxygens_on_one_Si": 3, "O_O_bonds": 0}, "structure_from_the_learned_potentials": {"cell_angstrom": [10.5, 10.5, 29.0], "elements": "O Si O Si O O Si Si O Si O Si O O O O Si O O O O Si Si O O O Si O O O O O Si O O O O Si O O O O Si O O Si Si Si O O O Si O O Si O O O O O O Si Si O O O O O Si Si Si Si O O O O O Hf O Hf O Hf O O O O Hf O O O Hf O O O Hf Hf O O O O O Hf O O O Hf O O O O O Hf Hf Hf Hf Hf Hf O O Hf O O O O Hf Hf O Hf O O Hf O Hf O O O O Hf Hf Hf O O O O Rb O Rb O Rb Rb Rb O Ti O O O Ti O Rb", "tags": "110001111000001110101000011001101010100010010100000011001001111111111100121211121111221212211211111221221222122112122122212212122222111122121211111111111111111", "positions_angstrom": [[2.015, 10.048, 12.769], [6.96, 2.959, 11.188], [5.775, 4.204, 5.496], [0.482, 7.724, 6.139], [7.397, 4.171, 7.506], [3.117, 3.559, 9.867], [5.466, 10.47, 10.439], [2.576, 8.428, 12.619], [6.053, 6.355, 11.24], [7.151, 4.893, 6.059], [1.87, 5.605, 8.374], [2.647, 4.184, 8.385], [4.549, 8.046, 6.397], [10.038, 4.964, 7.37], [6.971, 2.694, 9.588], [7.768, 5.333, 9.565], [6.604, 6.428, 9.692], [0.224, 9.252, 5.594], [7.56, 7.782, 9.756], [6.677, 8.81, 7.51], [4.615, 1.267, 9.939], [1.114, 0.074, 6.047], [10.056, 5.0, 5.739], [2.691, 8.866, 8.3], [0.391, 0.531, 7.415], [8.696, 6.39, 11.918], [4.007, 2.523, 10.778], [0.072, 7.45, 7.714], [1.223, 1.496, 5.266], [10.183, 5.915, 9.892], [0.336, 1.403, 11.956], [8.544, 4.627, 5.235], [2.938, 9.197, 9.838], [0.797, 4.043, 5.259], [2.939, 1.932, 11.888], [3.434, 2.932, 5.55], [6.887, 10.308, 9.692], [5.918, 7.465, 7.028], [4.088, 4.281, 7.649], [10.306, 6.548, 5.257], [4.16, 8.484, 13.045], [8.363, 1.619, 7.6], [0.286, 5.98, 8.395], [9.84, 3.67, 10.855], [2.669, 10.062, 6.1], [7.134, 6.591, 12.544], [9.507, 0.617, 8.223], [7.537, 9.067, 8.855], [5.611, 6.534, 8.32], [2.092, 7.518, 6.087], [8.942, 9.605, 8.327], [4.738, 3.371, 6.453], [8.105, 1.814, 11.696], [9.795, 1.189, 9.705], [7.131, 2.637, 7.99], [1.788, 3.089, 7.512], [1.638, 8.466, 16.404], [5.706, 2.26, 7.223], [6.842, 6.506, 6.091], [5.776, 9.912, 14.638], [4.544, 9.228, 9.983], [9.611, 2.067, 11.05], [5.641, 9.254, 13.216], [6.879, 8.22, 12.814], [5.356, 3.021, 11.589], [2.441, 8.146, 10.97], [5.64, 10.437, 12.038], [2.074, 0.058, 10.225], [1.827, 0.756, 11.69], [8.882, 5.113, 10.771], [1.808, 2.898, 5.875], [3.081, 8.616, 6.735], [1.887, 5.467, 20.025], [1.921, 9.002, 23.761], [8.906, 0.226, 20.121], [5.421, 9.0, 23.757], [5.458, 7.993, 19.963], [0.088, 6.884, 19.736], [7.044, 5.942, 14.029], [3.672, 2.603, 23.323], [0.216, 3.096, 17.972], [3.582, 1.62, 19.542], [10.409, 8.173, 18.108], [5.316, 2.7, 19.755], [3.674, 4.072, 21.932], [7.174, 4.071, 21.942], [5.294, 4.193, 18.24], [1.93, 6.559, 23.706], [1.893, 7.976, 19.708], [0.171, 4.075, 21.945], [7.171, 2.598, 23.328], [7.15, 8.372, 18.116], [1.912, 0.213, 20.036], [8.921, 6.558, 23.713], [3.696, 6.89, 19.62], [0.233, 1.634, 19.55], [3.643, 0.24, 18.026], [7.139, 3.169, 18.152], [3.603, 3.061, 17.868], [1.925, 3.751, 23.753], [7.176, 1.346, 21.742], [5.438, 9.456, 18.545], [3.68, 6.6, 21.747], [0.164, 1.349, 21.747], [0.051, 5.656, 18.159], [5.424, 5.189, 22.23], [0.169, 9.321, 21.948], [7.174, 6.599, 21.751], [3.702, 5.567, 18.144], [3.67, 9.32, 21.941], [8.92, 3.75, 23.761], [8.961, 4.172, 18.307], [1.912, 4.349, 18.219], [3.673, 7.851, 23.334], [1.908, 9.364, 18.227], [0.171, 7.854, 23.341], [8.922, 5.19, 22.237], [1.931, 2.772, 19.759], [5.423, 1.306, 23.693], [7.172, 7.851, 23.337], [3.67, 1.345, 21.742], [8.966, 2.706, 19.786], [7.174, 9.318, 21.943], [5.423, 6.556, 23.707], [8.86, 9.493, 18.578], [0.17, 2.602, 23.331], [5.406, 0.204, 20.095], [5.422, 10.434, 22.224], [0.174, 6.601, 21.756], [8.92, 9.002, 23.765], [1.92, 10.438, 22.23], [5.419, 3.748, 23.754], [7.202, 6.85, 19.602], [3.825, 8.284, 18.082], [7.601, 5.812, 17.866], [8.891, 5.437, 20.086], [1.92, 1.31, 23.698], [8.92, 10.438, 22.231], [7.142, 1.709, 19.62], [1.925, 5.191, 22.231], [5.883, 4.716, 16.297], [8.918, 1.307, 23.704], [1.638, 5.412, 16.358], [5.552, 5.445, 19.94], [3.936, 6.784, 15.519], [7.648, 4.279, 11.753], [10.138, 8.498, 10.793], [1.624, 7.483, 13.412], [0.248, 4.918, 13.861], [3.29, 0.476, 15.265], [6.961, 1.889, 15.515], [8.859, 8.04, 20.033], [7.511, 5.484, 15.912], [8.627, 4.157, 16.104], [0.127, 0.187, 18.087], [7.177, 0.35, 18.107], [0.523, 6.888, 16.616], [9.534, 6.795, 15.677], [9.694, 9.002, 14.185]]}, "structure_after_r2SCAN": {"cell_angstrom": [10.5, 10.5, 29.0], "elements": "O Si O Si O O Si Si O Si O Si O O O O Si O O O O Si Si O O O Si O O O O O Si O O O O Si O O O O Si O O Si Si Si O O O Si O O Si O O O O O O Si Si O O O O O Si Si Si Si O O O O O Hf O Hf O Hf O O O O Hf O O O Hf O O O Hf Hf O O O O O Hf O O O Hf O O O O O Hf Hf Hf Hf Hf Hf O O Hf O O O O Hf Hf O Hf O O Hf O Hf O O O O Hf Hf Hf O O O O Rb O Rb O Rb Rb Rb O Ti O O O Ti O Rb", "tags": "110001111000001110101000011001101010100010010100000011001001111111111100121211121111221212211211111221221222122112122122212212122222111122121211111111111111111", "positions_angstrom": [[2.044, 10.048, 12.729], [6.961, 2.94, 11.18], [5.775, 4.204, 5.496], [0.482, 7.724, 6.139], [7.397, 4.171, 7.506], [3.114, 3.571, 9.866], [5.459, 10.492, 10.423], [2.596, 8.422, 12.542], [5.998, 6.365, 11.164], [7.151, 4.893, 6.059], [1.87, 5.605, 8.374], [2.647, 4.184, 8.385], [4.549, 8.046, 6.397], [10.038, 4.964, 7.37], [6.971, 2.678, 9.582], [7.754, 5.319, 9.526], [6.608, 6.428, 9.659], [0.224, 9.252, 5.594], [7.575, 7.767, 9.728], [6.677, 8.81, 7.51], [4.618, 1.291, 9.899], [1.114, 0.074, 6.047], [10.056, 5.0, 5.739], [2.691, 8.866, 8.3], [0.391, 0.531, 7.415], [8.624, 6.384, 11.866], [4.011, 2.526, 10.762], [0.072, 7.45, 7.714], [1.223, 1.496, 5.266], [10.167, 5.913, 9.885], [0.347, 1.42, 11.946], [8.544, 4.627, 5.235], [2.935, 9.236, 9.819], [0.797, 4.043, 5.259], [2.946, 1.946, 11.88], [3.434, 2.932, 5.55], [6.885, 10.306, 9.689], [5.918, 7.465, 7.028], [4.088, 4.281, 7.649], [10.306, 6.548, 5.257], [4.183, 8.464, 12.9], [8.363, 1.619, 7.6], [0.286, 5.98, 8.395], [9.821, 3.665, 10.805], [2.669, 10.062, 6.1], [7.068, 6.66, 12.445], [9.507, 0.617, 8.223], [7.537, 9.067, 8.855], [5.611, 6.534, 8.32], [2.092, 7.518, 6.087], [8.942, 9.605, 8.327], [4.738, 3.371, 6.453], [8.114, 1.805, 11.696], [9.802, 1.183, 9.702], [7.131, 2.637, 7.99], [1.788, 3.089, 7.512], [1.686, 8.273, 15.964], [5.706, 2.26, 7.223], [6.842, 6.506, 6.091], [5.719, 9.867, 14.606], [4.542, 9.256, 9.962], [9.613, 2.068, 11.038], [5.613, 9.266, 13.163], [6.862, 8.282, 12.686], [5.359, 3.009, 11.581], [2.414, 8.17, 10.899], [5.612, 10.501, 12.025], [2.086, 0.109, 10.192], [1.837, 0.766, 11.671], [8.847, 5.107, 10.747], [1.808, 2.898, 5.875], [3.081, 8.616, 6.735], [1.838, 5.284, 19.491], [1.875, 8.815, 23.236], [8.881, 0.041, 19.597], [5.375, 8.813, 23.232], [5.433, 7.821, 19.438], [0.054, 6.691, 19.197], [6.772, 5.967, 13.859], [3.626, 2.416, 22.798], [0.174, 2.887, 17.447], [3.542, 1.429, 19.047], [10.342, 7.96, 17.568], [5.289, 2.511, 19.268], [3.628, 3.885, 21.407], [7.128, 3.884, 21.416], [5.296, 3.966, 17.806], [1.884, 6.372, 23.18], [1.859, 7.778, 19.162], [0.125, 3.888, 21.419], [7.125, 2.411, 22.802], [7.14, 8.139, 17.59], [1.872, 0.023, 19.511], [8.875, 6.371, 23.187], [3.672, 6.697, 19.11], [0.196, 1.423, 19.024], [3.614, 0.064, 17.506], [7.133, 2.922, 17.667], [3.566, 2.852, 17.394], [1.879, 3.564, 23.228], [7.13, 1.159, 21.216], [5.43, 9.268, 17.984], [3.634, 6.413, 21.222], [0.118, 1.162, 21.221], [-0.002, 5.447, 17.622], [5.378, 5.002, 21.704], [0.123, 9.134, 21.422], [7.128, 6.412, 21.225], [3.718, 5.353, 17.654], [3.624, 9.133, 21.415], [8.874, 3.563, 23.236], [8.942, 3.959, 17.804], [1.887, 4.151, 17.714], [3.627, 7.664, 22.808], [1.953, 9.195, 17.721], [0.125, 7.667, 22.815], [8.876, 5.004, 21.712], [1.879, 2.573, 19.256], [5.377, 1.12, 23.168], [7.126, 7.664, 22.812], [3.624, 1.158, 21.216], [8.953, 2.518, 19.28], [7.128, 9.131, 21.418], [5.377, 6.369, 23.181], [8.83, 9.265, 18.081], [0.124, 2.416, 22.806], [5.382, 0.011, 19.547], [5.376, 10.247, 21.699], [0.128, 6.414, 21.23], [8.874, 8.815, 23.24], [1.874, 10.251, 21.705], [5.373, 3.561, 23.228], [7.128, 6.665, 19.108], [3.82, 8.086, 17.58], [7.193, 5.503, 17.359], [8.809, 5.255, 19.51], [1.874, 1.124, 23.172], [8.874, 10.251, 21.706], [7.13, 1.483, 19.116], [1.879, 5.004, 21.706], [5.71, 4.085, 15.704], [8.872, 1.12, 23.179], [1.68, 5.146, 15.871], [5.494, 5.257, 19.494], [3.947, 6.594, 15.115], [7.636, 4.265, 11.719], [10.084, 8.478, 11.02], [1.657, 7.416, 13.255], [0.464, 4.864, 13.385], [3.732, 1.384, 14.994], [7.364, 1.542, 15.138], [8.816, 7.839, 19.535], [7.184, 5.081, 15.503], [8.578, 4.016, 15.638], [0.083, -0.011, 17.528], [7.181, 0.133, 17.59], [0.588, 6.697, 16.109], [9.791, 6.768, 15.017], [10.23, 9.404, 14.47]]}, "run_times": ["melt and quench of 2 cells with the learned potential PET-MAD, 64 runs (159 atoms): 2,963 to 5,869 s each on 4 vCPUs (AMD EPYC, Intel Xeon).", "r²SCAN relaxation, 126 runs (159 atoms): 98 to 1,283 s each on 16 vCPUs (AMD EPYC, Intel Xeon).", "HSE06 single point, 4 runs (159 atoms): 597 to 708 s each on 16 vCPUs (AMD EPYC)."]}